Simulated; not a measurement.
{"step": "cyclo[C(C)CHCHCHCHCH]* → CHCHCHCHCHCC*", "face": "Mo(110)", "about": "Part of a network of reactions for the thermal atomic layer deposition of Mo on itself. The slab was cut from the crystal at rev-vdW-DF2's lattice (a = 3.149 Å), and is 6.7 Å thick, with its lowest 50% of atoms held. In rev-vdW-DF2's tests of this slab with Cl, CO and an adatom, a finer k-mesh than the energies' moved an energy of adsorption by up to 0.03 eV (1.5%), a wider cell (where the site was the same) by 0.02 eV (0.8%), and more held layers by 0.02 eV (0.9%), where the percentages are of those energies' mean size. ", "method": "Plane-wave PAW DFT in our DFT code. rev-vdW-DF2 made the structures and vibrations, from starts that learned potentials proposed, and r²SCAN+rVV10, optB88-vdW and RPBE are single points on those structures. optB88-vdW is close kin to rev-vdW-DF2, so their agreement shows little, and RPBE has no dispersion, so it binds large fragments too weakly. A star marks what is adsorbed. Each fragment is alone in its cell on a clean face, where a film that grows is crowded and rough. Energies are electronic, with no zero-point energy unless they say so. The slab is Mo64, with its lowest 32 atoms held, in a cell of 1.12 nm² by 22.5 Å, with a dipole correction. Its k-mesh is 2×2 shifted for structures and 3×3 for energies, which are extrapolated from a Gaussian smearing of 0.2 eV. Each energy had a search for lower electronic states. rev-vdW-DF2's also tested for a magnet, and the other methods have spin only where it found one. Wavenumbers are with the slab held still, so by the reduced mass the stretch of a bond to one of its atoms is too low, by up to about half where that atom is much the lighter. Reactants and products are each at their lowest found, and apart, from runs that aren't among those timed here. Atoms count as bonded within 1.22 times the sum of their covalent radii plus 0.1 Å, and hollows of different stacking aren't told apart.", "search": "The learned potential PET-MAD began 18 scans and 40 guesses with the bonds half made, and refined the lowest, which it also tried at 24 other places. Another learned potential climbed from 32 copies of the lowest tops. DFT tried 3 of the lowest paths, and a lower one may exist. Moves between sites and conformers are taken to be faster than the step. One calculator jumped between all these structures, which is the likely cause of any warning on its trajectory's energy.", "known_errors": ["Against 15 barriers of small molecules on Ru, Rh, Ir and NiAl, derived from measurements (three are those of functionals that match molecular beams, one of them RPBE), the mean absolute error was 0.41 eV (46% of the mean size) in rev-vdW-DF2, 0.50 (55%) in r²SCAN+rVV10, 0.35 (39%) in optB88-vdW and 0.16 (18%) in RPBE. On average rev-vdW-DF2 put the 7 from the gas 0.56 eV (77%) too low, the 5 splittings on the surface 0.29 eV (31%) too low and the 3 recombinations 0.28 eV (22%) too high. In rev-vdW-DF2, 29 differences between them of over 0.2 eV (0.87 on average) were 58% off, and 86% had the right sign. So rev-vdW-DF2 missed our pass mark (0.2 eV and 25%, with differences under 50% off and 85% right in sign). RPBE met it. Trends between faces are barely tested. No measured case had a halogen, a precursor or a large ligand, or was on Mo or a silicide.", "A random 162 steps were searched again on PET-MAD alone, about three times as hard and from another seed. In rev-vdW-DF2 its top was over 0.1 eV lower (about 14% of a typical barrier) in 24, and that much higher in 11. Only 10 of the lower ones were converged saddles that lead to the products, and those were at most 0.5 eV lower.", "As a test of the program alone, VASP made r²SCAN+rVV10 single points on the same structures for 1099 steps of smaller fragments without spin. Its barriers differed from our DFT code's by a mean 0.004 eV (0.6% of their mean size), and by at most 0.03."], "outcome": "The top is a saddle that was converged on DFT's forces, with a negative curvature along its mode. DFT relaxations from its two sides gave the structures before and after it. Those could stop at 0.05 eV/Å, so either may be a shelf and no true minimum.", "top_above_the_reactants_eV": {"rev-vdW-DF2": 0.76, "r²SCAN+rVV10": 0.79, "optB88-vdW": 0.78, "RPBE": 0.78, "range": "0.03 eV, 4% of their mean size (0.03 eV without RPBE)"}, "reaction_energy_eV": {"rev-vdW-DF2": -0.31, "r²SCAN+rVV10": -0.42, "optB88-vdW": -0.28, "RPBE": -0.33, "range": "0.14 eV, 42% of their mean size (0.14 eV without RPBE)", "signs": "agree"}, "rates": {"about": "By transition-state theory, at kT/h over the highest in free energy of the top and the two sides, with no tunnelling, diffusion or count of equivalent paths. Where two fragments meet, a constant is per site, and is to be multiplied by both coverages. The adsorbate's atoms vibrate harmonically on a rigid slab, with imaginary modes and those under 50 cm⁻¹ raised to that, which understates the entropy of what is loosely bound.", "°C": [200, 300, 400], "forward": {"rev-vdW-DF2_zero_point_change_to_the_top_eV": -0.06, "rev-vdW-DF2_prefactor_over_the_top_at_300_°C_per_s": "8.9e+12", "log10_rate_constant_per_s": {"rev-vdW-DF2": [5.4, 6.8, 7.7], "r²SCAN+rVV10": [5.1, 6.5, 7.5], "optB88-vdW": [5.2, 6.6, 7.6], "RPBE": [5.2, 6.6, 7.6], "range": [0.3, 0.3, 0.2], "range_without_RPBE": [0.3, 0.3, 0.2]}}, "backward": {"rev-vdW-DF2_zero_point_change_to_the_top_eV": 0.05, "rev-vdW-DF2_prefactor_over_the_top_at_300_°C_per_s": "4.2e+12", "log10_rate_constant_per_s": {"rev-vdW-DF2": [0.7, 2.8, 4.2], "r²SCAN+rVV10": [-0.8, 1.6, 3.2], "optB88-vdW": [0.8, 2.9, 4.3], "RPBE": [0.3, 2.4, 3.9], "range": [1.6, 1.3, 1.1], "range_without_RPBE": [1.6, 1.3, 1.1]}}}, "in_rev-vdW-DF2": {"apart": {"cyclo[C(C)CHCHCHCHCH]*": "C to 3 Mo (×2); C to 1 Mo (×3); C to 2 Mo (×2)", "CHCHCHCHCHCC*": "C to 3 Mo (×3); C to 1 Mo (×2); C to 2 Mo (×2)"}, "along_the_path": {"before": {"eV_against_the_top_on_the_structures_mesh": -0.58, "parting_C2–C11_Å": 1.49, "bonded": "C to 3 Mo; C to 2 Mo (×3); C to 1 Mo (×3)"}, "top": {"eV_against_the_top_on_the_structures_mesh": 0.0, "parting_C2–C11_Å": 1.99, "bonded": "C to 3 Mo; C to 2 Mo (×3); C to 1 Mo (×3); H to 1 Mo"}, "after": {"eV_against_the_top_on_the_structures_mesh": -0.8, "parting_C2–C11_Å": 2.98, "bonded": "C to 3 Mo (×3); C to 1 Mo (×3); C to 2 Mo; H to 1 Mo"}}, "at_the_top": {"bonds_to_the_slab_Å": {"C1–Mo(s)": [2.04, 2.17, 2.2], "C2–Mo(s)": [2.17, 2.45], "C3–Mo(s)": [2.39], "C5–Mo(s)": [2.28], "C7–Mo(s)": [2.34, 2.42], "H8–Mo(s)": [2.14], "C9–Mo(s)": [2.27], "C11–Mo(s)": [2.19, 2.38]}, "own_bonds_Å": {"C1–C2": 1.4, "C2–C3": 1.43, "C3–C5": 1.41, "C5–C7": 1.46, "C7–C9": 1.48, "C9–C11": 1.42}, "bader_charge_e": -1.97, "bader_charges_e": {"C1": -0.79, "C2": -0.32, "C3": -0.09, "C5": -0.15, "C7": -0.29, "C9": -0.16, "C11": -0.38}, "work_function_eV": {"clean": 4.84, "with_it": 4.24}, "d_band_centre_of_the_bonded_atoms_when_clean_eV": -0.21, "largest_move_of_a_slab_atom_Å": 0.22, "wavenumbers_cm-1": "379i 119 210 235 297 326 368 391 426 438 461 526 531 602 724 761 782 831 859 888 943 1013 1031 1063 1118 1179 1247 1295 1325 1370 1418 2650 2984 3020 3052 3063", "structure_Å": "C1 0.00 0.00 1.37; C2 0.82 -1.06 1.80; C3 2.11 -1.01 2.42; H4 2.40 -0.06 2.89; C5 3.00 -2.10 2.37; H6 3.99 -2.03 2.84; C7 2.49 -3.39 1.91; H8 3.24 -4.21 2.12; C9 1.11 -3.79 2.23; H10 0.96 -4.55 3.01; C11 0.06 -2.89 1.92; H12 -0.85 -2.92 2.55; Mo(s) -0.37 -1.73 0.11; Mo(s) -1.30 0.92 0.10; Mo(s) 1.51 0.87 0.03; Mo(s) 2.54 -1.70 0.18; Mo(s) 3.42 -4.34 -0.01; Mo(s) 0.57 -4.31 0.08"}}, "run_times": ["a search for a fragment's poses with the learned potential PET-MAD (76 atoms): 647 s on 16 vCPUs (AMD EPYC).", "a search for a step's saddles with the learned potential PET-MAD (76 atoms): 337 s on 16 vCPUs (AMD EPYC).", "rev-vdW-DF2 search for a saddle and its ends in our DFT code, with the learned potential PET-MAD choosing the steps, 2 runs (76 atoms): 581 to 628 s each on 16 vCPUs (AMD EPYC).", "rev-vdW-DF2 relaxation of a slab in our DFT code (64 atoms): 29 s on 16 vCPUs (AMD EPYC).", "rev-vdW-DF2 single point on a slab in our DFT code, with a search for lower electronic states, 3 runs (64 to 76 atoms): 19 to 476 s each on 16 vCPUs (AMD EPYC).", "r²SCAN+rVV10 single point on a slab in our DFT code, with a search for lower electronic states, 2 runs (64 to 76 atoms): 123 to 199 s each on 16 vCPUs (AMD EPYC).", "optB88-vdW single point on a slab in our DFT code, with a search for lower electronic states, 2 runs (64 to 76 atoms): 37 to 71 s each on 16 vCPUs (AMD EPYC).", "RPBE single point on a slab in our DFT code, with a search for lower electronic states, 2 runs (64 to 76 atoms): 32 to 67 s each on 16 vCPUs (AMD EPYC).", "searches for saddles and their ends with a learned potential, and not DFT (76 atoms): 20 s on one shared H100.", "rev-vdW-DF2 force constants of an adsorbate by finite differences in our DFT code, 2 runs (76 atoms): 662 to 705 s each on 16 vCPUs (AMD EPYC)."]}